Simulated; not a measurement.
{"series": "On surfaces of ZrF₄, a metal atom takes 3 NMe₂ in exchange for the surface's halide", "what_changes": "the face or the site", "about": "These values are gathered from the members' own records, and the series may have further members that aren't given here. A pair of members is compared in the methods that have both. The methods disagree on it if two put it in opposite orders, each by more than any stated margin, and it's otherwise too close to tell if one is within that margin. Signs are counted likewise. A percentage is null where the mean size is within the margin. Agreement between methods doesn't show that they're right.", "quantities": [{"quantity": "the energy to take up the last ligand from its acid, in eV", "methods_and_checks": ["A model of a step in thermal atomic layer etching. Materials and reagents are varied systematically, so this pair needn't be a known or workable etch. Each value is the energy of its equation's right side less the left, so a large positive one is a very unfavourable step. What isn't in square brackets is a gas. Each gas is the one written molecule, though some would condense or form dimers, as those of Al and Ga do strongly. Plane-wave PAW DFT, with no zero-point terms. Learned potentials proposed the structures, r²SCAN+rVV10 converged them, and any other method is a single point on those. RPBE has no dispersion term, so can put a state that dispersion binds, as it does a large adsorbed molecule, far too high. This sort missed our check against the temperatures at which chlorosilanes and TiCl₄ begin to etch fluoride powders, which tests only an order. Over 17 cases, the energy of an atom's whole removal from one flat face in r²SCAN+rVV10 put 28 of 38 like pairs (74%) in the measured order, where the mark was 75% and chance gives 50%. Those cases rest on seven slabs, and no other ligand or sort of surface was tested. With two or more ligands on the atom, one search alone can miss a far lower form. "], "members": [{"member": "amorphous ZrF₄", "note": "[Zr with 2 NMe₂] + HNMe₂ → [Zr with 3 NMe₂] + HF. With 3 NMe₂, the Zr atom has moved 2.7 Å from its site. NMe₂ is dimethylamide. By a learned potential, the surface with 3 NMe₂ on its Zr atom and 3 F fewer is metastable by about 0.8 eV. Its own record lists a doubt.", "r²SCAN+rVV10": 1.31, "HSE06-D3(BJ)": 1.16, "rev-vdW-DF2": 1.14, "RPBE": 1.33, "ωB97M-V": 1.3}, {"member": "β-ZrF₄(-111)", "note": "[Zr with 2 NMe₂] + HNMe₂ → [Zr with 3 NMe₂] + HF. With 3 NMe₂, the Zr atom has moved 2.7 Å from its site, and is already partly removed. NMe₂ is dimethylamide. By a learned potential, the surface with 3 NMe₂ on its Zr atom and 3 F fewer is metastable by about 0.8 eV.", "r²SCAN+rVV10": 1.44, "HSE06-D3(BJ)": 1.22, "rev-vdW-DF2": 1.28, "RPBE": 1.51, "ωB97M-V": 1.51}, {"member": "β-ZrF₄(100)", "note": "[Zr with 2 NMe₂] + HNMe₂ → [Zr with 3 NMe₂] + HF. With 3 NMe₂, the Zr atom has moved 2.7 Å from its site, and is already partly removed. NMe₂ is dimethylamide. By a learned potential, the surface with 2 NMe₂ on its Zr atom and 2 F fewer is metastable by about 0.3 eV.", "r²SCAN+rVV10": 1.84, "HSE06-D3(BJ)": 1.65, "rev-vdW-DF2": 1.51, "RPBE": 1.41, "ωB97M-V": 1.82}, {"member": "β-ZrF₄(100) with one added ZrF₄ unit", "note": "[Zr with 2 NMe₂] + HNMe₂ → [Zr with 3 NMe₂] + HF. It starts from a rebuilt surface, 0.06 eV below the prepared one in r²SCAN+rVV10, in which the Zr atom has 6 F as neighbours. HSE06-D3(BJ), rev-vdW-DF2 and above all RPBE put the prepared surface below the rebuilt one, which shifts their values wherever only one side is rebuilt. With 2 NMe₂, the Zr atom has moved 2.1 Å from its place in the rebuilt surface. With 3 NMe₂, the Zr atom has moved 2.3 Å from its place in the rebuilt surface, and is already partly removed. NMe₂ is dimethylamide.", "r²SCAN+rVV10": 1.07, "HSE06-D3(BJ)": 0.98, "rev-vdW-DF2": 1.04, "RPBE": 1.46}], "agreement": {"margin": 0.03, "all methods but RPBE": {"on_each_member's_sign": {"agree": 4, "disagree": 0}, "on_each_pair's_order": {"agree": 6, "disagree": 0}}, "all methods": {"on_each_member's_sign": {"agree": 4, "disagree": 0}, "on_each_pair's_order": {"agree": 3, "disagree": 3}}, "HSE06-D3(BJ) against r²SCAN+rVV10": {"on_each_member's_sign": {"agree": 4, "disagree": 0}, "on_each_pair's_order": {"agree": 6, "disagree": 0}, "mean_difference": -0.163, "mean_absolute_difference_as_percent_of_the_mean_size": 11.5, "mean_absolute_difference_in_changes_between_members_as_percent_of_their_mean_size": 17.6}, "rev-vdW-DF2 against r²SCAN+rVV10": {"on_each_member's_sign": {"agree": 4, "disagree": 0}, "on_each_pair's_order": {"agree": 6, "disagree": 0}, "mean_difference": -0.173, "mean_absolute_difference_as_percent_of_the_mean_size": 12.2, "mean_absolute_difference_in_changes_between_members_as_percent_of_their_mean_size": 37.3}, "ωB97M-V against r²SCAN+rVV10": {"on_each_member's_sign": {"agree": 3, "disagree": 0}, "on_each_pair's_order": {"agree": 3, "disagree": 0}, "mean_difference": 0.0133, "mean_absolute_difference_as_percent_of_the_mean_size": 2.2, "mean_absolute_difference_in_changes_between_members_as_percent_of_their_mean_size": 17.0}, "RPBE against r²SCAN+rVV10": {"on_each_member's_sign": {"agree": 4, "disagree": 0}, "on_each_pair's_order": {"agree": 3, "disagree": 3}, "mean_difference": 0.0125, "mean_absolute_difference_as_percent_of_the_mean_size": 16.1, "mean_absolute_difference_in_changes_between_members_as_percent_of_their_mean_size": 102.9}}}, {"quantity": "the energy for the atom to leave with its ligands, in eV", "methods_and_checks": ["A model of a step in thermal atomic layer etching. Materials and reagents are varied systematically, so this pair needn't be a known or workable etch. Each value is the energy of its equation's right side less the left, so a large positive one is a very unfavourable step. What isn't in square brackets is a gas. Each gas is the one written molecule, though some would condense or form dimers, as those of Al and Ga do strongly. Plane-wave PAW DFT, with no zero-point terms. Learned potentials proposed the structures, r²SCAN+rVV10 converged them, and any other method is a single point on those. RPBE has no dispersion term, so can put a state that dispersion binds, as it does a large adsorbed molecule, far too high. This sort missed our check against the temperatures at which chlorosilanes and TiCl₄ begin to etch fluoride powders, which tests only an order. Over 17 cases, the energy of an atom's whole removal from one flat face in r²SCAN+rVV10 put 28 of 38 like pairs (74%) in the measured order, where the mark was 75% and chance gives 50%. Those cases rest on seven slabs, and no other ligand or sort of surface was tested. With two or more ligands on the atom, one search alone can miss a far lower form. "], "members": [{"member": "amorphous ZrF₄", "note": "[Zr with 3 NMe₂] → [vacancy] + ZrF(NMe₂)₃. With 3 NMe₂, the Zr atom has moved 2.7 Å from its site. By a learned potential, the surface with 3 NMe₂ on its Zr atom and 3 F fewer is metastable by about 0.8 eV. Its own record lists a doubt.", "r²SCAN+rVV10": 3.32, "HSE06-D3(BJ)": 3.22, "rev-vdW-DF2": 2.79, "RPBE": 0.9, "ωB97M-V": 3.35}, {"member": "β-ZrF₄(-111)", "note": "[Zr with 3 NMe₂] → [vacancy] + ZrF(NMe₂)₃. With 3 NMe₂, the Zr atom has moved 2.7 Å from its site, and is already partly removed. By a learned potential, the surface with 3 NMe₂ on its Zr atom and 3 F fewer is metastable by about 0.8 eV.", "r²SCAN+rVV10": 2.79, "HSE06-D3(BJ)": 2.62, "rev-vdW-DF2": 2.14, "RPBE": -0.2, "ωB97M-V": 2.77}, {"member": "β-ZrF₄(100)", "note": "[Zr with 3 NMe₂] → [vacancy] + ZrF(NMe₂)₃. With 3 NMe₂, the Zr atom has moved 2.7 Å from its site, and is already partly removed.", "r²SCAN+rVV10": 3.44, "HSE06-D3(BJ)": 3.16, "rev-vdW-DF2": 2.72, "RPBE": 0.09, "ωB97M-V": 3.52}, {"member": "β-ZrF₄(100) with one added ZrF₄ unit", "note": "[Zr with 3 NMe₂] → [vacancy] + ZrF(NMe₂)₃. It starts from a rebuilt surface, 0.06 eV below the prepared one in r²SCAN+rVV10, in which the Zr atom has 6 F as neighbours. HSE06-D3(BJ), rev-vdW-DF2 and above all RPBE put the prepared surface below the rebuilt one, which shifts their values wherever only one side is rebuilt. With 3 NMe₂, the Zr atom has moved 2.3 Å from its place in the rebuilt surface, and is already partly removed.", "r²SCAN+rVV10": 3.34, "HSE06-D3(BJ)": 3.01, "rev-vdW-DF2": 2.58, "RPBE": 0.05}], "agreement": {"margin": 0.03, "all methods but RPBE": {"on_each_member's_sign": {"agree": 4, "disagree": 0}, "on_each_pair's_order": {"agree": 4, "disagree": 1, "too_close_to_tell": 1}}, "all methods": {"on_each_member's_sign": {"agree": 3, "disagree": 1}, "on_each_pair's_order": {"agree": 4, "disagree": 1, "too_close_to_tell": 1}}, "HSE06-D3(BJ) against r²SCAN+rVV10": {"on_each_member's_sign": {"agree": 4, "disagree": 0}, "on_each_pair's_order": {"agree": 4, "disagree": 1, "too_close_to_tell": 1}, "mean_difference": -0.22, "mean_absolute_difference_as_percent_of_the_mean_size": 6.8, "mean_absolute_difference_in_changes_between_members_as_percent_of_their_mean_size": 40.6}, "rev-vdW-DF2 against r²SCAN+rVV10": {"on_each_member's_sign": {"agree": 4, "disagree": 0}, "on_each_pair's_order": {"agree": 4, "disagree": 1, "too_close_to_tell": 1}, "mean_difference": -0.665, "mean_absolute_difference_as_percent_of_the_mean_size": 20.6, "mean_absolute_difference_in_changes_between_members_as_percent_of_their_mean_size": 38.6}, "ωB97M-V against r²SCAN+rVV10": {"on_each_member's_sign": {"agree": 3, "disagree": 0}, "on_each_pair's_order": {"agree": 3, "disagree": 0}, "mean_difference": 0.03, "mean_absolute_difference_as_percent_of_the_mean_size": 1.4, "mean_absolute_difference_in_changes_between_members_as_percent_of_their_mean_size": 15.4}, "RPBE against r²SCAN+rVV10": {"on_each_member's_sign": {"agree": 3, "disagree": 1}, "on_each_pair's_order": {"agree": 4, "disagree": 1, "too_close_to_tell": 1}, "mean_difference": -3.01, "mean_absolute_difference_as_percent_of_the_mean_size": 93.5, "mean_absolute_difference_in_changes_between_members_as_percent_of_their_mean_size": 156.9}}}, {"quantity": "the energy of the whole removal from this site, in eV", "methods_and_checks": ["A model of a step in thermal atomic layer etching. Materials and reagents are varied systematically, so this pair needn't be a known or workable etch. Each value is the energy of its equation's right side less the left, so a large positive one is a very unfavourable step. What isn't in square brackets is a gas. Each gas is the one written molecule, though some would condense or form dimers, as those of Al and Ga do strongly. Plane-wave PAW DFT, with no zero-point terms. Learned potentials proposed the structures, r²SCAN+rVV10 converged them, and any other method is a single point on those. RPBE has no dispersion term, so can put a state that dispersion binds, as it does a large adsorbed molecule, far too high. This sort missed our check against the temperatures at which chlorosilanes and TiCl₄ begin to etch fluoride powders, which tests only an order. Over 17 cases, the energy of an atom's whole removal from one flat face in r²SCAN+rVV10 put 28 of 38 like pairs (74%) in the measured order, where the mark was 75% and chance gives 50%. Those cases rest on seven slabs, and no other ligand or sort of surface was tested. With two or more ligands on the atom, one search alone can miss a far lower form. "], "members": [{"member": "amorphous ZrF₄", "note": "[surface] + 3 HNMe₂ → [vacancy] + ZrF(NMe₂)₃ + 3 HF. Its own record lists a doubt.", "r²SCAN+rVV10": 6.52, "HSE06-D3(BJ)": 6.09, "rev-vdW-DF2": 5.79, "ωB97M-V": 6.55}, {"member": "β-ZrF₄(-111)", "note": "[surface] + 3 HNMe₂ → [vacancy] + ZrF(NMe₂)₃ + 3 HF.", "r²SCAN+rVV10": 6.29, "HSE06-D3(BJ)": 5.77, "rev-vdW-DF2": 5.43, "RPBE": 4.37, "ωB97M-V": 6.32}, {"member": "β-ZrF₄(100)", "note": "[surface] + 3 HNMe₂ → [vacancy] + ZrF(NMe₂)₃ + 3 HF.", "r²SCAN+rVV10": 6.99, "HSE06-D3(BJ)": 6.45, "rev-vdW-DF2": 5.97, "RPBE": 4.49, "ωB97M-V": 7.07}, {"member": "β-ZrF₄(100) with one added ZrF₄ unit", "note": "[surface] + 3 HNMe₂ → [vacancy] + ZrF(NMe₂)₃ + 3 HF. It starts from a rebuilt surface, 0.06 eV below the prepared one in r²SCAN+rVV10, in which the Zr atom has 6 F as neighbours. HSE06-D3(BJ), rev-vdW-DF2 and above all RPBE put the prepared surface below the rebuilt one, which shifts their values wherever only one side is rebuilt.", "r²SCAN+rVV10": 5.64, "HSE06-D3(BJ)": 4.89, "rev-vdW-DF2": 4.61, "ωB97M-V": 5.7}]}, {"quantity": "the energy to take up the last ligand from another reagent, in eV", "methods_and_checks": ["A model of a step in thermal atomic layer etching. Materials and reagents are varied systematically, so this pair needn't be a known or workable etch. Each value is the energy of its equation's right side less the left, so a large positive one is a very unfavourable step. What isn't in square brackets is a gas. Each gas is the one written molecule, though some would condense or form dimers, as those of Al and Ga do strongly. Plane-wave PAW DFT, with no zero-point terms. Learned potentials proposed the structures, r²SCAN+rVV10 converged them, and any other method is a single point on those. RPBE has no dispersion term, so can put a state that dispersion binds, as it does a large adsorbed molecule, far too high. This sort missed our check against the temperatures at which chlorosilanes and TiCl₄ begin to etch fluoride powders, which tests only an order. Over 17 cases, the energy of an atom's whole removal from one flat face in r²SCAN+rVV10 put 28 of 38 like pairs (74%) in the measured order, where the mark was 75% and chance gives 50%. Those cases rest on seven slabs, and no other ligand or sort of surface was tested. With two or more ligands on the atom, one search alone can miss a far lower form. "], "members": [{"member": "amorphous ZrF₄", "note": "[Zr with 2 NMe₂] + Ga(NMe₂)₃ → [Zr with 3 NMe₂] + GaF(NMe₂)₂. With 3 NMe₂, the Zr atom has moved 2.7 Å from its site. By a learned potential, the surface with 3 NMe₂ on its Zr atom and 3 F fewer is metastable by about 0.8 eV. Its own record lists a doubt.", "r²SCAN+rVV10": 0.57, "HSE06-D3(BJ)": 0.48, "rev-vdW-DF2": 0.45, "RPBE": 0.41, "ωB97M-V": 0.6}, {"member": "β-ZrF₄(-111)", "note": "[Zr with 2 NMe₂] + Ga(NMe₂)₃ → [Zr with 3 NMe₂] + GaF(NMe₂)₂. With 3 NMe₂, the Zr atom has moved 2.7 Å from its site, and is already partly removed. By a learned potential, the surface with 3 NMe₂ on its Zr atom and 3 F fewer is metastable by about 0.8 eV.", "r²SCAN+rVV10": 0.7, "HSE06-D3(BJ)": 0.53, "rev-vdW-DF2": 0.59, "RPBE": 0.59, "ωB97M-V": 0.81}, {"member": "β-ZrF₄(100)", "note": "[Zr with 2 NMe₂] + Ga(NMe₂)₃ → [Zr with 3 NMe₂] + GaF(NMe₂)₂. With 3 NMe₂, the Zr atom has moved 2.7 Å from its site, and is already partly removed. By a learned potential, the surface with 2 NMe₂ on its Zr atom and 2 F fewer is metastable by about 0.3 eV.", "r²SCAN+rVV10": 1.1, "HSE06-D3(BJ)": 0.97, "rev-vdW-DF2": 0.81, "RPBE": 0.5, "ωB97M-V": 1.13}, {"member": "β-ZrF₄(100) with one added ZrF₄ unit", "note": "[Zr with 2 NMe₂] + Ga(NMe₂)₃ → [Zr with 3 NMe₂] + GaF(NMe₂)₂. It starts from a rebuilt surface, 0.06 eV below the prepared one in r²SCAN+rVV10, in which the Zr atom has 6 F as neighbours. HSE06-D3(BJ), rev-vdW-DF2 and above all RPBE put the prepared surface below the rebuilt one, which shifts their values wherever only one side is rebuilt. With 2 NMe₂, the Zr atom has moved 2.1 Å from its place in the rebuilt surface. With 3 NMe₂, the Zr atom has moved 2.3 Å from its place in the rebuilt surface, and is already partly removed.", "r²SCAN+rVV10": 0.33, "HSE06-D3(BJ)": 0.3, "rev-vdW-DF2": 0.35, "RPBE": 0.55}], "agreement": {"margin": 0.03, "all methods but RPBE": {"on_each_member's_sign": {"agree": 4, "disagree": 0}, "on_each_pair's_order": {"agree": 6, "disagree": 0}}, "all methods": {"on_each_member's_sign": {"agree": 4, "disagree": 0}, "on_each_pair's_order": {"agree": 3, "disagree": 3}}, "HSE06-D3(BJ) against r²SCAN+rVV10": {"on_each_member's_sign": {"agree": 4, "disagree": 0}, "on_each_pair's_order": {"agree": 6, "disagree": 0}, "mean_difference": -0.105, "mean_absolute_difference_as_percent_of_the_mean_size": 15.6, "mean_absolute_difference_in_changes_between_members_as_percent_of_their_mean_size": 18.9}, "rev-vdW-DF2 against r²SCAN+rVV10": {"on_each_member's_sign": {"agree": 4, "disagree": 0}, "on_each_pair's_order": {"agree": 6, "disagree": 0}, "mean_difference": -0.125, "mean_absolute_difference_as_percent_of_the_mean_size": 20.0, "mean_absolute_difference_in_changes_between_members_as_percent_of_their_mean_size": 38.5}, "ωB97M-V against r²SCAN+rVV10": {"on_each_member's_sign": {"agree": 3, "disagree": 0}, "on_each_pair's_order": {"agree": 3, "disagree": 0}, "mean_difference": 0.0567, "mean_absolute_difference_as_percent_of_the_mean_size": 7.2, "mean_absolute_difference_in_changes_between_members_as_percent_of_their_mean_size": 15.1}, "RPBE against r²SCAN+rVV10": {"on_each_member's_sign": {"agree": 4, "disagree": 0}, "on_each_pair's_order": {"agree": 3, "disagree": 3}, "mean_difference": -0.163, "mean_absolute_difference_as_percent_of_the_mean_size": 40.4, "mean_absolute_difference_in_changes_between_members_as_percent_of_their_mean_size": 102.9}}}, {"quantity": "the energy of the whole removal from this site by that reagent, in eV", "methods_and_checks": ["A model of a step in thermal atomic layer etching. Materials and reagents are varied systematically, so this pair needn't be a known or workable etch. Each value is the energy of its equation's right side less the left, so a large positive one is a very unfavourable step. What isn't in square brackets is a gas. Each gas is the one written molecule, though some would condense or form dimers, as those of Al and Ga do strongly. Plane-wave PAW DFT, with no zero-point terms. Learned potentials proposed the structures, r²SCAN+rVV10 converged them, and any other method is a single point on those. RPBE has no dispersion term, so can put a state that dispersion binds, as it does a large adsorbed molecule, far too high. This sort missed our check against the temperatures at which chlorosilanes and TiCl₄ begin to etch fluoride powders, which tests only an order. Over 17 cases, the energy of an atom's whole removal from one flat face in r²SCAN+rVV10 put 28 of 38 like pairs (74%) in the measured order, where the mark was 75% and chance gives 50%. Those cases rest on seven slabs, and no other ligand or sort of surface was tested. With two or more ligands on the atom, one search alone can miss a far lower form. "], "members": [{"member": "amorphous ZrF₄", "note": "[surface] + 3 Ga(NMe₂)₃ → [vacancy] + ZrF(NMe₂)₃ + 3 GaF(NMe₂)₂. Its own record lists a doubt.", "r²SCAN+rVV10": 4.31, "HSE06-D3(BJ)": 4.04, "rev-vdW-DF2": 3.72, "ωB97M-V": 4.46}, {"member": "β-ZrF₄(-111)", "note": "[surface] + 3 Ga(NMe₂)₃ → [vacancy] + ZrF(NMe₂)₃ + 3 GaF(NMe₂)₂.", "r²SCAN+rVV10": 4.09, "HSE06-D3(BJ)": 3.72, "rev-vdW-DF2": 3.35, "RPBE": 1.63, "ωB97M-V": 4.23}, {"member": "β-ZrF₄(100)", "note": "[surface] + 3 Ga(NMe₂)₃ → [vacancy] + ZrF(NMe₂)₃ + 3 GaF(NMe₂)₂.", "r²SCAN+rVV10": 4.79, "HSE06-D3(BJ)": 4.4, "rev-vdW-DF2": 3.89, "RPBE": 1.76, "ωB97M-V": 4.97}, {"member": "β-ZrF₄(100) with one added ZrF₄ unit", "note": "[surface] + 3 Ga(NMe₂)₃ → [vacancy] + ZrF(NMe₂)₃ + 3 GaF(NMe₂)₂. It starts from a rebuilt surface, 0.06 eV below the prepared one in r²SCAN+rVV10, in which the Zr atom has 6 F as neighbours. HSE06-D3(BJ), rev-vdW-DF2 and above all RPBE put the prepared surface below the rebuilt one, which shifts their values wherever only one side is rebuilt.", "r²SCAN+rVV10": 3.44, "HSE06-D3(BJ)": 2.84, "rev-vdW-DF2": 2.54, "ωB97M-V": 3.6}]}]}